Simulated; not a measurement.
{"series": "CH3C(C)N*, on the clean faces of conductors", "what_changes": "the face", "about": "These values are gathered from the members' own records, and the series may have further members that aren't given here. A pair of members is compared in the methods that have both. The methods disagree on it if two put it in opposite orders, each by more than any stated margin, and it's otherwise too close to tell if one is within that margin. Signs are counted likewise. A percentage is null where the mean size is within the margin. Agreement between methods doesn't show that they're right.", "quantities": [{"quantity": "the energy of 3 CH4(g) + NH3(g) → CH3C(C)N* + 6 H2(g), in eV", "methods_and_checks": ["Plane-wave PAW DFT. rev-vdW-DF2 made the structures and vibrations, from starts that learned potentials proposed, and r²SCAN+rVV10, optB88-vdW and RPBE are single points on those structures. optB88-vdW is close kin to rev-vdW-DF2, so their agreement shows little, and RPBE has no dispersion, so it binds large fragments too weakly. A star marks what is adsorbed. Each fragment is alone in its cell on a clean face, where a film that grows is crowded and rough. Energies are electronic, with no zero-point energy unless they say so. Against 9 binding energies of H, O and small molecules on Ru, Rh and Ir, derived from measurements, the mean absolute error was 0.33 eV (29% of the mean size) in rev-vdW-DF2, 0.49 (43%) in r²SCAN+rVV10, 0.33 (29%) in optB88-vdW and 0.29 (25%) in RPBE. In rev-vdW-DF2, all of them were too strong. RPBE's error is mostly that of NH₃ and two alkanes, which it binds too weakly or not at all. In rev-vdW-DF2, 7 differences between them of over 0.2 eV (0.61 on average) were 25% off, and 100% had the right sign. So rev-vdW-DF2 missed our pass mark (0.2 eV and 25%, with differences under 50% off and 85% right in sign). Trends between faces are barely tested. No measured case had a halogen, a precursor or a large ligand, or was on Mo or a compound."], "members": [{"member": "Al₃Ta(110)", "rev-vdW-DF2": 2.94, "r²SCAN+rVV10": 3.45, "optB88-vdW": 2.78, "RPBE": 4.22}, {"member": "Co(0001)", "rev-vdW-DF2": 3.3, "r²SCAN+rVV10": 4.15, "optB88-vdW": 3.35, "RPBE": 4.85}, {"member": "Mo(321)", "rev-vdW-DF2": 1.51, "r²SCAN+rVV10": 1.83, "optB88-vdW": 1.53, "RPBE": 2.79}, {"member": "NiAl(110)", "rev-vdW-DF2": 3.91, "r²SCAN+rVV10": 4.29, "optB88-vdW": 3.83, "RPBE": 5.3}], "agreement": {"margin": 0.05, "all methods but RPBE": {"on_each_member's_sign": {"agree": 4, "disagree": 0}, "on_each_pair's_order": {"agree": 6, "disagree": 0}}, "all methods": {"on_each_member's_sign": {"agree": 4, "disagree": 0}, "on_each_pair's_order": {"agree": 6, "disagree": 0}}, "r²SCAN+rVV10 against rev-vdW-DF2": {"on_each_member's_sign": {"agree": 4, "disagree": 0}, "on_each_pair's_order": {"agree": 6, "disagree": 0}, "mean_difference": 0.515, "mean_absolute_difference_as_percent_of_the_mean_size": 17.7, "mean_absolute_difference_in_changes_between_members_as_percent_of_their_mean_size": 22.8}, "optB88-vdW against rev-vdW-DF2": {"on_each_member's_sign": {"agree": 4, "disagree": 0}, "on_each_pair's_order": {"agree": 6, "disagree": 0}, "mean_difference": -0.0425, "mean_absolute_difference_as_percent_of_the_mean_size": 2.7, "mean_absolute_difference_in_changes_between_members_as_percent_of_their_mean_size": 9.7}, "RPBE against rev-vdW-DF2": {"on_each_member's_sign": {"agree": 4, "disagree": 0}, "on_each_pair's_order": {"agree": 6, "disagree": 0}, "mean_difference": 1.37, "mean_absolute_difference_as_percent_of_the_mean_size": 47.2, "mean_absolute_difference_in_changes_between_members_as_percent_of_their_mean_size": 12.2}}}]}